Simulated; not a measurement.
{"material": "amorphous SiO₂/largely crystalline HfO₂ with an oxide layer of 75% La and 25% Ga", "family": "dipole layers between amorphous silica and largely crystalline hafnia", "design": {"dopant": "La", "codopant": "Ga", "share": 25}, "added_cations_1e14_per_cm2": {"Ga": 1.81, "La": 5.44}, "method": "Learned potentials made this structure. NEP89 quenched the two films, and PET-MAD relaxed them, and then, with every mass set to 25 u, melted the middle of the stack at 5000 K, held it at 3200 K for 4.5 ps, cooled it to 1400 K in 9 ps and then to 100 K, and relaxed it. r²SCAN at 500 eV (PAW, Γ point, dipole correction) then relaxed it for up to 12 steps, towards 0.12 eV/Å. Atoms tagged 0 stayed where the potentials put them, and those tagged 2 moved as one body. The undoped stacks' and crystalline oxides' values were calculated beforehand in the DFT code, with the same PAW files. A threshold shift is the vacuum step of a blank, which is the same stack with a layer of HfO₂, less this stack's.", "check_against_measurements": "This method missed its check: for six elements, differences between mean shifts were 0.32 V off, where 0.25 was allowed and predicting no change gives 0.44. That supports a large change's direction, and not its size. The other quantities are unchecked. No measured shift was compared for Ga.", "limits": "There is no silicon channel, gate metal or fixed charge, and the layer was put at the interface by hand. The potentials have no explicit long-range electrostatics. PET-MAD's energies favour large dipoles more than r²SCAN's do, so it probably exaggerates differences between layers. The slab's free faces can set its gap. The melt's height is fixed by an assumed volume for each oxide, which the added thickness mostly repeats.", "note": "This is one small glass. Its step scatters from glass to glass by 0.6 to 1.2 V, depending on the layer, so only the mean of many is a prediction. A state's shares are as the DFT code divides it among the atoms, and another division would give other shares.", "zero_of_the_shifts": "The blank only adds HfO₂ to HfO₂, which should shift nothing, yet its vacuum step lies 0.26 ± 0.05 V from that of the stack with no layer, for an unknown cause. So the zero of these shifts is unsure by about that much, and those from the blank were mostly more negative than the measured ones.", "threshold_shift_of_all_cells_V": {"mean": -0.557, "standard_error": 0.062, "cells": 128, "mean_from_the_stack_with_no_layer": -0.292}, "r2SCAN": {"vacuum_step_hafnia_less_silica_eV": -1.058, "slab_gap_eV": 4.411, "highest_filled_state_shares": {"O": 0.93, "Si": 0.01, "Hf": 0.01, "Ga": 0.0, "La": 0.05}, "lowest_empty_state_shares": {"O": 0.4, "Si": 0.0, "Hf": 0.56, "Ga": 0.0, "La": 0.04}, "threshold_shift_V": -0.359, "largest_force_left_eV_per_angstrom": 0.118, "dopants": {"Ga": {"effective_coordination_number": 4.34, "oxygen_bond_angstrom": 1.901, "share_of_its_oxygens_on_Si": 0.33, "share_of_its_oxygens_on_Hf": 0.56}, "La": {"effective_coordination_number": 5.65, "oxygen_bond_angstrom": 2.474, "share_of_its_oxygens_on_Si": 0.5, "share_of_its_oxygens_on_Hf": 0.42}}, "Si_O_Si_bridges": 42, "oxygens_on_one_Si": 12, "O_O_bonds": 0}, "structure_from_the_learned_potentials": {"cell_angstrom": [10.5, 10.5, 29.0], "elements": "O O O O O O Si O O O O O Si Si O O Si O O Si O O Si Si O O O Si O Si Si O O O O O Si O O O Si O O Si Si Si O Si Si Si Si Si O O Si Si O O O O O Si O O Si O O O O O O O Hf O Hf Hf O Hf Hf Hf O Hf O O O O O O O Hf Hf O Hf Hf O O O O Hf O O O Hf O O O O Hf O O O O O Hf O O O Hf Hf Hf O Hf O O O Hf Hf O O O O O O O O O O Hf Hf O O O Hf O O Ga O O La O O O La O La O O La La O O Ga La O", "tags": "11011101000011110100001111110101011001101010001011111001111110011000000121112121222212212121211121221121211211122111211112222122112212222121112211111111111111111111", "positions_angstrom": [[9.018, 4.015, 11.357], [0.926, 0.394, 11.949], [5.738, 10.232, 6.185], [5.928, 5.347, 12.933], [3.336, 5.575, 13.014], [4.683, 1.432, 10.508], [6.43, 6.566, 7.413], [1.364, 6.45, 14.125], [1.25, 0.537, 7.298], [0.655, 1.933, 5.178], [3.642, 8.702, 6.623], [6.142, 5.999, 8.935], [6.388, 3.184, 16.812], [4.973, 6.573, 9.911], [10.081, 1.27, 8.951], [7.754, 7.521, 12.598], [0.728, 7.141, 7.814], [2.27, 1.858, 9.329], [9.621, 7.134, 5.267], [8.644, 1.46, 8.152], [10.139, 5.967, 7.571], [3.02, 0.403, 5.505], [4.593, 4.85, 12.242], [10.071, 0.746, 12.738], [5.466, 8.244, 13.744], [6.627, 1.982, 17.967], [10.28, 6.27, 11.616], [1.956, 5.014, 13.683], [0.461, 9.756, 5.072], [6.211, 8.185, 12.326], [0.999, 1.764, 8.335], [4.392, 5.283, 10.679], [2.16, 6.698, 7.162], [0.878, 7.331, 9.411], [6.742, 2.648, 11.59], [4.944, 6.432, 6.699], [1.363, 0.512, 5.681], [7.965, 2.397, 9.34], [9.242, 9.837, 13.147], [7.773, 0.113, 7.926], [3.52, 0.806, 9.563], [8.379, 9.39, 5.756], [10.4, 1.422, 14.172], [7.14, 9.61, 6.813], [4.124, 10.233, 6.562], [3.674, 7.267, 7.334], [7.562, 3.105, 15.73], [10.28, 2.947, 6.162], [0.303, 7.595, 10.884], [8.472, 8.909, 12.035], [2.138, 9.81, 11.858], [8.217, 2.651, 10.951], [0.868, 4.213, 12.771], [0.056, 8.493, 7.219], [9.87, 8.713, 5.766], [5.303, 1.99, 11.934], [6.988, 9.59, 11.804], [1.477, 8.309, 11.755], [4.311, 3.246, 12.378], [2.454, 3.967, 14.878], [9.077, 1.496, 11.724], [9.252, 5.818, 6.215], [8.962, 2.128, 6.7], [5.416, 7.63, 11.053], [9.885, 4.909, 12.421], [9.746, 4.379, 5.571], [3.961, 7.389, 8.929], [6.796, 8.162, 7.476], [7.65, 5.815, 6.621], [4.055, 0.388, 8.056], [0.745, 3.134, 7.478], [2.922, 10.072, 10.452], [5.162, 6.737, 22.398], [1.844, 5.961, 16.576], [5.074, 0.403, 18.328], [8.674, 5.782, 18.513], [5.161, 2.853, 23.871], [6.946, 8.428, 19.772], [3.411, 4.149, 23.501], [1.724, 0.558, 18.475], [1.662, 2.853, 23.873], [6.913, 9.4, 23.498], [10.412, 0.37, 22.112], [6.912, 2.899, 21.916], [5.186, 9.533, 19.882], [5.164, 8.105, 23.869], [5.161, 0.045, 23.923], [6.654, 4.418, 17.911], [3.41, 2.898, 21.916], [1.641, 5.791, 18.58], [3.412, 9.399, 23.498], [8.7, 9.529, 19.971], [6.909, 4.149, 23.501], [10.401, 3.168, 19.788], [3.474, 1.798, 18.325], [1.688, 4.273, 20.016], [3.412, 0.371, 22.109], [5.228, 1.739, 20.217], [8.66, 6.735, 22.399], [10.415, 8.15, 21.912], [10.498, 9.835, 18.206], [8.535, 1.732, 20.136], [10.412, 9.397, 23.5], [1.619, 1.77, 20.187], [3.413, 5.622, 22.112], [1.654, 1.08, 16.416], [8.537, 4.265, 19.865], [1.661, 6.735, 22.396], [7.999, 8.078, 15.405], [5.161, 4.34, 19.973], [10.448, 4.516, 18.215], [8.662, 8.104, 23.87], [8.661, 0.046, 23.928], [6.814, 3.102, 19.822], [4.822, 6.078, 16.276], [3.406, 7.037, 18.464], [10.413, 2.897, 21.919], [8.78, 0.422, 18.441], [10.454, 8.438, 19.811], [3.424, 3.155, 19.794], [9.01, 0.476, 16.311], [5.163, 1.486, 22.398], [3.413, 8.148, 21.914], [1.661, 5.295, 23.924], [5.161, 5.295, 23.925], [5.117, 5.892, 18.535], [1.662, 1.485, 22.4], [8.663, 2.854, 23.874], [1.042, 9.059, 15.295], [8.779, 5.482, 16.507], [8.658, 5.295, 23.927], [6.91, 5.621, 22.111], [10.355, 7.079, 18.242], [6.915, 8.15, 21.913], [1.661, 8.104, 23.868], [6.914, 0.373, 22.111], [1.663, 0.044, 23.926], [3.395, 8.478, 19.827], [10.411, 4.149, 23.503], [3.403, 4.518, 18.146], [5.218, 7.042, 20.262], [8.687, 7.019, 20.244], [8.664, 1.486, 22.402], [10.409, 5.621, 22.113], [2.978, 9.862, 13.233], [0.252, 0.177, 15.642], [5.329, 1.083, 13.265], [6.919, 6.97, 18.321], [3.643, 1.547, 14.887], [9.208, 5.122, 13.876], [9.503, 8.612, 10.838], [6.989, 9.887, 18.119], [6.955, 6.044, 14.839], [1.67, 9.576, 20.049], [3.087, 8.006, 14.655], [5.061, 0.26, 16.231], [3.33, 9.778, 18.169], [7.063, 10.076, 15.179], [9.822, 3.374, 15.973], [10.3, 1.93, 18.214], [1.584, 7.038, 20.258], [3.435, 4.834, 16.267], [10.214, 7.2, 15.664], [4.918, 3.262, 16.129]]}, "structure_after_r2SCAN": {"cell_angstrom": [10.5, 10.5, 29.0], "elements": "O O O O O O Si O O O O O Si Si O O Si O O Si O O Si Si O O O Si O Si Si O O O O O Si O O O Si O O Si Si Si O Si Si Si Si Si O O Si Si O O O O O Si O O Si O O O O O O O Hf O Hf Hf O Hf Hf Hf O Hf O O O O O O O Hf Hf O Hf Hf O O O O Hf O O O Hf O O O O Hf O O O O O Hf O O O Hf Hf Hf O Hf O O O Hf Hf O O O O O O O O O O Hf Hf O O O Hf O O Ga O O La O O O La O La O O La La O O Ga La O", "tags": "11011101000011110100001111110101011001101010001011111001111110011000000121112121222212212121211121221121211211122111211112222122112212222121112211111111111111111111", "positions_angstrom": [[8.811, 4.117, 11.054], [0.731, 0.535, 11.671], [5.738, 10.232, 6.185], [5.768, 5.255, 12.792], [3.182, 5.534, 12.778], [4.631, 1.334, 10.471], [6.43, 6.566, 7.413], [1.15, 6.555, 13.673], [1.25, 0.537, 7.298], [0.655, 1.933, 5.178], [3.642, 8.702, 6.623], [6.142, 5.999, 8.935], [5.936, 3.372, 16.372], [4.91, 6.478, 9.866], [10.066, 1.304, 8.958], [7.574, 7.612, 12.41], [0.728, 7.141, 7.814], [2.268, 1.879, 9.312], [9.621, 7.134, 5.267], [8.644, 1.46, 8.152], [10.139, 5.967, 7.571], [3.02, 0.403, 5.505], [4.443, 4.764, 12.093], [9.852, 0.816, 12.455], [5.249, 8.352, 13.578], [6.17, 2.197, 17.541], [9.955, 6.412, 11.421], [1.708, 5.095, 13.295], [0.461, 9.756, 5.072], [6.023, 8.258, 12.179], [0.999, 1.764, 8.335], [4.311, 5.128, 10.503], [2.16, 6.698, 7.162], [0.874, 7.368, 9.393], [6.553, 2.775, 11.433], [4.944, 6.432, 6.699], [1.363, 0.512, 5.681], [7.831, 2.45, 9.167], [9.064, 9.891, 12.843], [7.773, 0.113, 7.926], [3.462, 0.77, 9.526], [8.379, 9.39, 5.756], [10.138, 1.526, 13.868], [7.14, 9.61, 6.813], [4.124, 10.233, 6.562], [3.674, 7.267, 7.334], [7.11, 3.282, 15.304], [10.28, 2.947, 6.162], [0.09, 7.707, 10.744], [8.254, 8.978, 11.754], [1.908, 9.909, 11.721], [8.006, 2.749, 10.757], [0.727, 4.318, 12.253], [0.056, 8.493, 7.219], [9.87, 8.713, 5.766], [5.211, 1.98, 11.848], [6.754, 9.628, 11.532], [1.167, 8.455, 11.696], [4.117, 3.16, 12.283], [1.997, 4.038, 14.542], [8.828, 1.563, 11.49], [9.252, 5.818, 6.215], [8.962, 2.128, 6.7], [5.216, 7.516, 11.046], [9.705, 4.964, 12.108], [9.746, 4.379, 5.571], [3.961, 7.389, 8.929], [6.796, 8.162, 7.476], [7.65, 5.815, 6.621], [4.055, 0.388, 8.056], [0.745, 3.134, 7.478], [2.779, 10.042, 10.35], [4.7, 6.985, 21.942], [1.476, 6.177, 16.127], [4.611, 0.62, 17.935], [8.267, 6.022, 18.053], [4.699, 3.101, 23.415], [6.5, 8.65, 19.308], [2.949, 4.397, 23.045], [1.279, 0.783, 18.08], [1.2, 3.102, 23.417], [6.45, 9.648, 23.042], [9.95, 0.618, 21.656], [6.449, 3.148, 21.46], [4.738, 9.746, 19.458], [4.702, 8.353, 23.413], [4.699, 0.294, 23.467], [6.16, 4.642, 17.422], [2.947, 3.146, 21.46], [1.194, 6.025, 18.121], [2.949, 9.648, 23.042], [8.252, 9.759, 19.539], [6.447, 4.397, 23.045], [9.966, 3.421, 19.345], [3.022, 2.021, 17.901], [1.254, 4.526, 19.58], [2.949, 0.62, 21.653], [4.776, 1.974, 19.776], [8.197, 6.984, 21.943], [9.953, 8.398, 21.456], [10.05, 10.068, 17.774], [8.067, 1.968, 19.702], [9.95, 9.645, 23.044], [1.172, 2.026, 19.761], [2.95, 5.87, 21.656], [1.239, 1.234, 16.045], [8.079, 4.498, 19.382], [1.199, 6.984, 21.94], [7.683, 8.248, 15.127], [4.72, 4.572, 19.543], [10.033, 4.75, 17.782], [8.2, 8.352, 23.414], [8.199, 0.294, 23.472], [6.365, 3.34, 19.379], [4.323, 6.299, 15.848], [2.971, 7.28, 17.998], [9.95, 3.145, 21.463], [8.331, 0.658, 18.04], [10.003, 8.665, 19.347], [2.973, 3.386, 19.357], [8.602, 0.739, 15.916], [4.7, 1.734, 21.942], [2.95, 8.397, 21.458], [1.199, 5.543, 23.468], [4.699, 5.544, 23.469], [4.662, 6.112, 18.114], [1.199, 1.734, 21.944], [8.201, 3.103, 23.417], [0.667, 9.152, 15.052], [8.36, 5.638, 16.086], [8.196, 5.543, 23.471], [6.448, 5.87, 21.655], [9.929, 7.301, 17.776], [6.453, 8.398, 21.457], [1.199, 8.352, 23.412], [6.452, 0.622, 21.654], [1.2, 0.293, 23.47], [2.934, 8.699, 19.385], [9.948, 4.398, 23.046], [2.964, 4.734, 17.727], [4.764, 7.267, 19.814], [8.233, 7.258, 19.784], [8.201, 1.735, 21.946], [9.947, 5.87, 21.657], [2.713, 10.042, 13.109], [-0.158, 0.255, 15.358], [5.288, 1.085, 13.172], [6.461, 7.177, 17.854], [3.204, 1.642, 14.51], [9.124, 5.054, 13.612], [9.275, 8.689, 10.537], [6.545, 10.112, 17.691], [6.49, 6.227, 14.709], [1.206, 9.811, 19.633], [2.742, 8.07, 14.586], [4.576, 0.404, 15.88], [2.871, 9.997, 17.766], [6.636, 10.236, 14.896], [9.395, 3.449, 15.517], [9.864, 2.151, 17.813], [1.143, 7.276, 19.797], [3.024, 4.931, 15.859], [9.806, 7.264, 15.092], [4.459, 3.455, 15.707]]}, "run_times": ["melt and quench of 2 cells with the learned potential PET-MAD, 64 runs (164 atoms): 2,234 to 7,259 s each on 4 vCPUs (AMD EPYC, Intel Xeon).", "r²SCAN relaxation, 128 runs (164 atoms): 120 to 1,363 s each on 16 vCPUs (AMD EPYC, Intel Xeon).", "HSE06 single point, 4 runs (164 atoms): 431 to 812 s each on 16 vCPUs (AMD EPYC, Intel Xeon)."]}